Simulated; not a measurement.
{"formula": "RhSn2", "space_group": "I4/mcm", "property": "formation and cohesive energy", "units": {"formation energy": "eV per atom", "cohesive energy": "eV per atom"}, "notes": ["The measured volume is a single paper's, mostly at room temperature, and other papers' can differ from it by 1 or 2%.", "These energies are for 0 K, without zero-point motion, and without spin–orbit coupling unless their method names it.", "The starting structure is a measured one from the Crystallography Open Database, with 6 atoms in the primitive cell.", "A method without structure_from relaxed the crystal itself. Its time sums all of its runs on this crystal, with any search of magnetic orders. A method with structure_from starts from that ground state, whose runs its time leaves out, and so does one with relaxed_again_from, which then relaxes the crystal by its own method. Runs on elements and free atoms, which many crystals share, are mostly left out too. Machines differ, so like runs' times can differ severalfold. K-points are counted before symmetry."], "notes_on_several_methods": [{"methods": ["r²SCAN", "r²SCAN+D3", "r²SCAN+D4", "r²SCAN, corrected for spin–orbit coupling"], "note": "r²SCAN puts grey tin, the reference for Sn, too far below white tin, so a metal's formation energy can be about 0.1 eV too high for each Sn atom."}], "calculated": {"learned potentials": [{"method": "MACE-MPA-0 (a learned potential that was trained on PBE), at its own relaxed structure and not DFT's", "program": "UPET 0.3.1; MACE 0.3.16; ASE 3.30", "values": {"formation energy": -0.416}, "vCPU_hours": 0.36, "longest_run": "The learned potentials MACE-MPA-0, PET-MAD, PET-OMat and PET-OMATPES, relaxation in each (32 atoms): 27 s on 4 vCPUs (Intel Xeon)", "time_is_shared_with": ["PET-MAD", "PET-OMATPES", "PET-OMat"]}, {"method": "PET-MAD (a learned potential that was trained on r²SCAN), at its own relaxed structure and not DFT's", "program": "UPET 0.3.1; MACE 0.3.16; ASE 3.30", "values": {"formation energy": -0.351}, "vCPU_hours": 0.36, "longest_run": "The learned potentials MACE-MPA-0, PET-MAD, PET-OMat and PET-OMATPES, relaxation in each (32 atoms): 27 s on 4 vCPUs (Intel Xeon)", "time_is_shared_with": ["PET-OMATPES", "PET-OMat", "MACE-MPA-0"]}, {"method": "PET-OMat (a learned potential that was trained on PBE), at its own relaxed structure and not DFT's", "program": "UPET 0.3.1; MACE 0.3.16; ASE 3.30", "values": {"formation energy": -0.406}, "vCPU_hours": 0.36, "longest_run": "The learned potentials MACE-MPA-0, PET-MAD, PET-OMat and PET-OMATPES, relaxation in each (32 atoms): 27 s on 4 vCPUs (Intel Xeon)", "time_is_shared_with": ["PET-MAD", "PET-OMATPES", "MACE-MPA-0"]}, {"method": "PET-OMATPES (a learned potential that was trained on r²SCAN), at its own relaxed structure and not DFT's", "program": "UPET 0.3.1; MACE 0.3.16; ASE 3.30", "values": {"formation energy": -0.35}, "vCPU_hours": 0.36, "longest_run": "The learned potentials MACE-MPA-0, PET-MAD, PET-OMat and PET-OMATPES, relaxation in each (32 atoms): 27 s on 4 vCPUs (Intel Xeon)", "time_is_shared_with": ["PET-MAD", "PET-OMat", "MACE-MPA-0"]}], "the local density approximation": [{"method": "LDA", "program": "our DFT code", "notes": ["Its PAW files were made for PBE, and in tests two programs' LDA formation energies typically differed by 0.01 eV per atom, and by 0.02 in oxides."], "values": {"formation energy": -0.438}, "volume_above_measured_percent": -2.4, "vCPU_hours": 0.071, "longest_run": "Our DFT code, LDA relaxation (6 atoms, 768 k-points, 4 steps): 18 s on 4 vCPUs (Intel Xeon)"}], "GGAs": [{"method": "AM05", "program": "VASP 6.6.1", "values": {"formation energy": -0.453}, "volume_above_measured_percent": -0.5}, {"method": "BLYP", "program": "our DFT code", "values": {"formation energy": -0.162}, "volume_above_measured_percent": 12.4, "vCPU_hours": 0.16, "longest_run": "Our DFT code, BLYP single point with band energies (6 atoms, 7×7×7 k-mesh, bands at 163 k-points): 16 s on 4 vCPUs (AMD EPYC)"}, {"method": "PBE", "program": "VASP 6.6.1", "values": {"formation energy": -0.381}, "volume_above_measured_percent": 4.6}, {"method": "PBE", "program": "our DFT code", "values": {"formation energy": -0.382}, "volume_above_measured_percent": 4.6, "vCPU_hours": 0.046, "longest_run": "Our DFT code, PBE single point with band energies (6 atoms, 360 k-points, bands at 163 k-points): 9 s on 4 vCPUs (AMD EPYC)"}, {"method": "PBEsol", "program": "our DFT code", "values": {"formation energy": -0.441}, "volume_above_measured_percent": 0.0, "vCPU_hours": 0.062, "longest_run": "Our DFT code, PBEsol single point with band energies (6 atoms, 360 k-points, bands at 163 k-points): 17 s on 4 vCPUs (Intel Xeon)"}, {"method": "PBEsol", "program": "VASP 6.6.1", "values": {"formation energy": -0.437}, "volume_above_measured_percent": 0.0}, {"method": "revPBE", "program": "our DFT code", "values": {"formation energy": -0.356}, "volume_above_measured_percent": 6.3, "vCPU_hours": 0.058, "longest_run": "Our DFT code, revPBE single point with band energies (6 atoms, 7×7×7 k-mesh, bands at 163 k-points): 15 s on 4 vCPUs (Intel Xeon)"}, {"method": "RPBE", "program": "our DFT code", "values": {"formation energy": -0.345}, "volume_above_measured_percent": 7.0, "vCPU_hours": 0.051, "longest_run": "Our DFT code, RPBE single point (6 atoms, 256 k-points, spin-polarised, light settings): 10 s on 4 vCPUs (Intel Xeon)"}], "GGAs with dispersion forces": [{"method": "BEEF-vdW", "program": "VASP 6.6.1", "values": {"formation energy": -0.359}, "volume_above_measured_percent": 6.6}, {"method": "optB86b-vdW", "program": "VASP 6.6.1", "values": {"formation energy": -0.401}, "volume_above_measured_percent": 2.3}, {"method": "optB88-vdW", "program": "VASP 6.6.1", "values": {"formation energy": -0.351}, "volume_above_measured_percent": 5.0}, {"method": "PBE+D3", "program": "our DFT code", "values": {"formation energy": -0.442}, "volume_above_measured_percent": 0.8, "vCPU_hours": 0.081, "longest_run": "Our DFT code, PBE+D3 single point with band energies (6 atoms, 360 k-points, bands at 163 k-points): 17 s on 4 vCPUs (Intel Xeon)"}, {"method": "rev-vdW-DF2", "program": "VASP 6.6.1", "values": {"formation energy": -0.396}, "volume_above_measured_percent": 2.9}, {"method": "revPBE+D3", "program": "our DFT code", "values": {"formation energy": -0.461}, "volume_above_measured_percent": -0.8, "vCPU_hours": 0.076, "longest_run": "Our DFT code, revPBE+D3 single point with band energies (6 atoms, 360 k-points, bands at 197 k-points): 15 s on 4 vCPUs (AMD EPYC)"}, {"method": "rVV10", "program": "VASP 6.6.1", "values": {"formation energy": -0.33}, "volume_above_measured_percent": 7.9}, {"method": "vdW-DF-cx", "program": "VASP 6.6.1", "values": {"formation energy": -0.419}, "volume_above_measured_percent": 0.7}, {"method": "vdW-DF2", "program": "VASP 6.6.1", "values": {"formation energy": -0.151}, "volume_above_measured_percent": 17.9}, {"method": "vdW-DF3-opt2", "program": "VASP 6.6.1", "values": {"formation energy": -0.392}, "volume_above_measured_percent": 2.5}, {"method": "BEEF-vdW, with its ensemble's spread", "program": "VASP 6.6.1", "relaxed_again_from": "r²SCAN", "uncertainty_of_the_calculation": {"formation energy": 0.15}, "values": {"formation energy": -0.359}}], "meta-GGAs": [{"method": "LAK", "program": "VASP 6.6.1", "values": {"formation energy": -0.212}, "volume_above_measured_percent": 7.9}, {"method": "MS2", "program": "VASP 6.6.1", "values": {"formation energy": -0.467}, "volume_above_measured_percent": -0.2}, {"method": "OFR2", "program": "VASP 6.6.1", "notes": ["In our tests this functional took one or more elements, which it isn't run on, to energies that seem too low by over 0.1 eV per atom. A compound could do the same."], "values": {"formation energy": -0.376}, "volume_above_measured_percent": 0.3}, {"method": "r²SCAN", "program": "our DFT code", "values": {"formation energy": -0.356, "cohesive energy": 4.34}, "volume_above_measured_percent": 1.7, "vCPU_hours": 0.13, "longest_run": "Our DFT code, r²SCAN single point with density of states (6 atoms, 192 k-points, 1,536-point k-mesh for the density of states): 35 s on 4 vCPUs (AMD EPYC 7R43)"}, {"method": "r²SCAN", "program": "VASP 6.6.1", "values": {"formation energy": -0.353, "cohesive energy": 4.31}, "volume_above_measured_percent": 2.0}, {"method": "r²SCAN", "program": "ABINIT 10.8.3", "values": {"formation energy": -0.352}, "volume_above_measured_percent": 2.0}, {"method": "r²SCAN+D3", "program": "our DFT code", "values": {"formation energy": -0.4}, "volume_above_measured_percent": 0.1, "vCPU_hours": 0.1, "longest_run": "Our DFT code, r²SCAN+D3 single point with band energies (6 atoms, 360 k-points, bands at 163 k-points): 14 s on 4 vCPUs (AMD EPYC)"}, {"method": "r²SCAN+D4", "program": "our DFT code", "values": {"formation energy": -0.383}, "volume_above_measured_percent": 0.6, "vCPU_hours": 0.12, "longest_run": "Our DFT code, r²SCAN+D4 single point (6 atoms, 9×9×9 k-mesh): 14 s on 4 vCPUs (Intel Xeon)"}, {"method": "r²SCAN+rVV10", "program": "our DFT code", "values": {"formation energy": -0.403, "cohesive energy": 4.65}, "volume_above_measured_percent": 0.5, "vCPU_hours": 0.14, "longest_run": "Our DFT code, r²SCAN+rVV10 single point with density of states (6 atoms, 192 k-points, 1,536-point k-mesh for the density of states): 15 s on 4 vCPUs (Intel Xeon)"}, {"method": "SCAN", "program": "VASP 6.6.1", "values": {"formation energy": -0.361}, "volume_above_measured_percent": 0.2}, {"method": "r²SCAN+rVV10, corrected for spin–orbit coupling", "program": "our DFT code", "structure_from": "r²SCAN+rVV10", "spin_orbit_shift_from": {"formation energy": "r²SCAN+rVV10+SOC in our DFT code", "cohesive energy": "r²SCAN+rVV10+SOC in our DFT code"}, "values": {"formation energy": -0.397}, "vCPU_hours": 0.076, "longest_run": "Our DFT code, r²SCAN+rVV10+SOC single point with density of states (6 atoms, 192 k-points, 1,536-point k-mesh for the density of states): 17 s on 16 vCPUs (Intel Xeon)"}, {"method": "r²SCAN, corrected for spin–orbit coupling", "program": "our DFT code", "structure_from": "r²SCAN", "spin_orbit_shift_from": {"formation energy": "r²SCAN+SOC in our DFT code", "cohesive energy": "r²SCAN+SOC in our DFT code"}, "values": {"formation energy": -0.35}, "vCPU_hours": 0.023, "longest_run": "Our DFT code, r²SCAN+SOC single point with density of states (6 atoms, 192 k-points, 1,536-point k-mesh for the density of states): 21 s on 4 vCPUs (AMD EPYC 9R45)"}], "hybrid functionals": [{"method": "B3LYP", "program": "our DFT code", "values": {"formation energy": -0.289}, "volume_above_measured_percent": 6.4, "vCPU_hours": 1.2, "longest_run": "Our DFT code, B3LYP relaxation (6 atoms, 5×5×5 k-mesh, 5 steps): 94 s on 16 vCPUs (AMD EPYC)"}, {"method": "HSE06", "program": "our DFT code", "values": {"formation energy": -0.517}, "volume_above_measured_percent": 0.1, "vCPU_hours": 2.1, "longest_run": "Our DFT code, HSE06 single point (6 atoms, 5×5×5 k-mesh, spin-polarised): 3.5 min on 16 vCPUs (AMD EPYC)"}, {"method": "HSE06", "program": "VASP 6.6.1", "values": {"formation energy": -0.495}, "volume_above_measured_percent": 0.5, "notes_on_the_results": {"notes": ["Its formation energy is from fcc Rh (space group Fm-3m, ferromagnetic in the lowest state that our search found in HSE06, unlike the real metal) and grey Sn (space group Fd-3m)."]}}, {"method": "HSE06+D3", "program": "our DFT code", "values": {"formation energy": -0.656}, "volume_above_measured_percent": -4.3, "vCPU_hours": 1.3, "longest_run": "Our DFT code, HSE06+D3 relaxation (6 atoms, 5×5×5 k-mesh, 5 steps): 1.7 min on 16 vCPUs (Intel Xeon)"}, {"method": "HSEsol", "program": "our DFT code", "values": {"formation energy": -0.559}, "volume_above_measured_percent": -2.4, "vCPU_hours": 2.0, "longest_run": "Our DFT code, HSEsol single point (6 atoms, 5×5×5 k-mesh, spin-polarised): 3.3 min on 16 vCPUs (AMD EPYC)"}, {"method": "PBE0", "program": "our DFT code", "values": {"formation energy": -0.535}, "volume_above_measured_percent": -0.1, "vCPU_hours": 1.5, "longest_run": "Our DFT code, PBE0 relaxation (6 atoms, 5×5×5 k-mesh, 7 steps): 1.9 min on 16 vCPUs (AMD EPYC)"}, {"method": "r²SCAN0", "program": "our DFT code", "values": {"formation energy": -0.504}, "volume_above_measured_percent": -1.4, "vCPU_hours": 1.4, "longest_run": "Our DFT code, r²SCAN0 relaxation (6 atoms, 5×5×5 k-mesh, 5 steps): 2.4 min on 16 vCPUs (AMD EPYC)"}, {"method": "r²SCANh", "program": "our DFT code", "values": {"formation energy": -0.415}, "volume_above_measured_percent": 0.3, "vCPU_hours": 1.1, "longest_run": "Our DFT code, r²SCANh relaxation (6 atoms, 5×5×5 k-mesh, 6 steps): 81 s on 16 vCPUs (AMD EPYC)"}, {"method": "HSE06, corrected for spin–orbit coupling", "program": "our DFT code", "structure_from": "HSE06", "spin_orbit_shift_from": {"formation energy": "r²SCAN+SOC in our DFT code"}, "values": {"formation energy": -0.51}, "vCPU_hours": 0.04, "longest_run": "Our DFT code, r²SCAN+SOC single point with density of states (6 atoms, 192 k-points, 1,536-point k-mesh for the density of states): 9 s on 16 vCPUs (AMD EPYC)"}], "the RPA": [{"method": "RPA", "program": "VASP 6.6.1", "structure_from": "r²SCAN", "qualified_as": {"formation energy": "from white Sn"}, "uncertainty_of_the_calculation": {"formation energy": 0.04, "cohesive energy": 0.11}, "notes": ["The RPA's orbitals, r²SCAN's and not PBEsol's, were chosen here partly because they matched measured energies and volumes slightly better, in tests that may have included this crystal."], "values": {"formation energy": -0.49, "cohesive energy": 4.56}}]}, "without_a_value": [{"methods": ["revTPSS in VASP"], "why": "Our set-up doesn't run it."}, {"methods": ["r²SCAN-L in VASP"], "why": "Our set-up doesn't run it."}, {"methods": ["AFQMC on cohesion, on r²SCAN in our DFT code"], "why": "Our set-up doesn't run it: As it's set up here, AFQMC walks closed shells at one k-point, so it takes only an insulator without moments, and this crystal isn't one."}, {"methods": ["diffusion Monte Carlo on cohesion, on r²SCAN in our DFT code"], "why": "Our set-up doesn't run it: As it's set up here, diffusion Monte Carlo takes only an insulator without moments, and this crystal isn't one."}]}